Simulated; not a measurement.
{"formula": "SrAg3In4", "space_group": "P4/mmm", "property": "optical response and colour of a metal", "method": {"name": "r²SCAN", "program": "dft", "known_error": "In our tests on 21 metals, its reflectance near 633 nm missed the measured one by 4 percentage points in the median, but by 19 to 28 in copper, TiN and AuAl₂, and in an earlier test by 38 in VN."}, "notes": ["The spectrum is that of independent particles, without local fields or spin–orbit coupling. The free electrons' damping isn't calculated, but taken as 0.1 eV. The transitions between bands are smeared by 0.1 eV, and their lifetimes, which would smooth peaks and dips, are left out.", "A reflectance is a flat surface's at normal incidence, and the colour is that of its mirror reflection in daylight. They and ε are means over polarisations. The film is free-standing and has that mean ε, and the sunlight is AM1.5G. The sphere is far smaller than the wavelength, and a value for a range is a mean over photon energy.", "r²SCAN puts the filled d bands of Ag too high, so any transitions from them begin too low, in a true metal by some tenths of an eV.", "The lowest plasmon is taken as the first energy at which ε₁ rises through zero with an ε₂ under 2, or under 5 if that zero is sharp. The strongest peak of energy loss can lie far higher. Over 8 eV ε₁ often grazes zero, so the plasmon can be many eV wide, and another zero could have counted. Its energy hasn't been tested against measurement."], "values": {"unscreened_plasma_energy_of_free_electrons_eV": 6.23, "least_unscreened_plasma_energy_over_polarisations_eV": 4.48, "polarisation_of_plasmon_and_onset": "across c", "lowest_plasmon_eV": 9.98, "interband_onset_eV": null, "reflectance_percent": {"450 nm": 70, "550 nm": 70, "633 nm": 71, "650 nm": 74}, "permittivity_at_633_nm": {"ε1": -16, "ε2": 13}, "interband_ε2": {"0.5 eV": 61, "0.75 eV": 49, "1 eV": 45, "1.25 eV": 29, "1.5 eV": 22, "2 eV": 12, "3 eV": 7.8, "5 eV": 2.8}, "plasmonic_quality_−ε1/ε2_at_633_nm": 1.3, "colour_CIELAB": {"L*": 87, "a*": 0, "b*": 0, "C*": 0}, "sunlight_absorbed_by_an_opaque_piece_percent": 24, "daylight_through_a_10_nm_film_percent": 29, "width_of_hyperbolic_range_eV": 0.0, "absorption_of_a_small_sphere_in_water_um2_per_um3": {"400 to 700 nm": 15, "700 to 1350 nm": 3.1}, "mean_interband_ε2_from_800_to_2500_nm": 40}, "structure": {"cell": {"a": 4.612, "c": 9.347}, "sites": [["Sr", "1a", 0, 0, 0], ["Ag", "1b", 0, 0, 0.5], ["Ag", "2h", 0.5, 0.5, 0.1445], ["In", "4i", 0, 0.5, 0.3221]], "relaxed_in": "r²SCAN", "starting_structure": "a calculated one from the Alexandria database"}, "ground_state": {"method": "r²SCAN", "program": "dft", "energy_above_hull_meV_per_atom": 52, "magnetic_order": "none"}, "notes_on_the_results": {"notes": ["The free electrons' plasma energy is 6.23 eV (6.9 across c and 4.5 along c). The plasmon is given for light polarised across c, where the crystal conducts best. With the transitions between bands, the lowest plasmon lies at 9.98 eV, where that polarisation's ε₁ rises through zero and ε₂, with the free electrons' part, is 0.86.", "For light polarised across c, the ε₂ of the transitions between bands is already over 1 at 0.3 eV, the lowest energy that is looked at, so no onset is given. A clear window, in which it stays under 1 just above the plasmon, is looked for only where the plasmon lies under 5 eV.", "At 633 nm, by axis, ε is −22 + 14i across c and −4.0 + 9.6i along c. Depending on the polarisation, it reflects 81% across c and 52% along c, a contrast of 29 points.", "The absorption of a small sphere of it in water has no strong, clear peak between 0.5 and 5 eV, but rises to 179 μm² per μm³ by 5 eV. The sphere's plasmon needs ε₁ near −3.5 and a small ε₂."]}, "run_times": {"this_property": ["r²SCAN single point with independent-particle optics (8 atoms, 294 k-points, 147-point k-mesh for the optics, 123 bands, k·p interpolation between the k-points): 68 s on 4 vCPUs (AMD EPYC)."]}}